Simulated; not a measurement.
{"material": "amorphous Ho₀.₈Mg₀.₂O₁.₄ on InGaP₂", "family": "amorphous insulators on silicon, germanium and other cubic channels", "design": {"channel": "InGaP2", "host": "Ho", "guest": "Mg", "share": 0.2, "nitrogen": 0}, "what": "one cell of amorphous Ho₀.₈Mg₀.₂O₁.₄", "formula": "Ho32Mg8O56", "method": "Quenched from the melt with the learned potential PET-MAD, which also gave the vibrations, and relaxed with its cell in r²SCAN (our DFT code). The gap with vibrations is from one snapshot, so its difference from the gap at rest is noisy. A gap is at Γ. It passes over one filled level for every 20 anions, and up to as many empty ones that are spread over fewer than ten atoms. The optical permittivity is from r²SCAN in VASP.", "check_against_measurements": {"summary": "This method failed its check, against internal photoemission from one group on 12 channels and photoemission from seven groups on silicon. Between channels, a change in the insulator's conduction edge over the channel's valence edge was 0.68 eV off (root mean square), where 0.5 was allowed and predicting no change gives 0.70. A change of insulator was 0.69 eV off for electrons, against 0.64, and 0.87 for holes, against 0.92. Without silica, both were about twice as far off as predicting no change. Against internal photoemission, the conduction edges of insulators other than silica lay 0.5 eV too low on silicon, on average, and 0.5 eV too high on germanium. Barriers for holes were 0.7 eV too high on average, and Al₂O₃'s and HfO₂'s on silicon 0.9 to 2.3 eV too high. Nine of the alloy channels weren't compared, SiGe among them. The channel's gap, which the barrier for electrons subtracts, is unchecked, as are the density, the permittivity and the bonds.", "properties": {}}, "known_limit": "Where our DFT code holds a lanthanide's 4f shell in the core, it uses pslibrary's PAW files with an added f projector. That projector was set by agreement with VASP, so a repeat in VASP isn't wholly independent.", "caveats": ["The learned potential treated Ho as Y. DFT has Ho with its 4f shell in the core, so the edges leave out any 4f levels.", "By our own rule, a cell is partly crystallised if its cations' strongest Bragg peak is over half a perfect crystal's. Glassy ones have 0.15 to 0.4 of it, and some lie between.", "The hybrid's gaps of these glasses can miss those of real films by about 2 eV either way. Silica's is 9.9 eV against a measured 8.9 (Afanas'ev and Stesmans, 2000)."], "quench_ps": 13.8, "partly_crystallised": false, "density_g_cm3": 7.829, "optical_permittivity_zz": 3.707, "gap_ev": {"r2scan": 3.883, "hse06": 4.859, "dielectric_dependent_pbe0": 5.768, "dielectric_dependent_pbe0_with_vibrations": 5.519}, "cations": {"Ho": {"anions_around": 6.312, "median_bond_angstrom": 2.267}, "Mg": {"anions_around": 4.375, "median_bond_angstrom": 2.027}}, "largest_force_left_ev_angstrom": 0.039, "structure_from_learned_potential": {"lattice_angstrom": [[11.209, 0.0, 0.0], [0.0, 11.209, 0.0], [0.0, 0.0, 11.209]], "sites_fractional": [["Ho", 0.0512, 0.1389, 0.0045], ["Ho", 0.5706, 0.1344, 0.9918], ["O", 0.594, 0.0615, 0.4171], ["Ho", 0.3454, 0.2604, 0.1724], ["O", 0.4299, 0.0822, 0.1271], ["O", 0.3103, 0.5868, 0.9974], ["O", 0.4669, 0.7547, 0.7872], ["Ho", 0.7971, 0.5504, 0.3869], ["O", 0.3676, 0.9401, 0.3465], ["Ho", 0.3675, 0.4175, 0.9097], ["O", 0.652, 0.8328, 0.3399], ["O", 0.9388, 0.9013, 0.346], ["Ho", 0.2968, 0.0898, 0.775], ["Mg", 0.2989, 0.5314, 0.1601], ["O", 0.4908, 0.4458, 0.7686], ["O", 0.2649, 0.3012, 0.7964], ["O", 0.3329, 0.1654, 0.5995], ["O", 0.8429, 0.1389, 0.3575], ["O", 0.1957, 0.402, 0.0951], ["Mg", 0.8212, 0.9365, 0.042], ["Ho", 0.9383, 0.1294, 0.7312], ["O", 0.9412, 0.2246, 0.1441], ["Ho", 0.2013, 0.2437, 0.4733], ["O", 0.1797, 0.1385, 0.1584], ["Ho", 0.6043, 0.6097, 0.8105], ["O", 0.9886, 0.2642, 0.8666], ["Ho", 0.0093, 0.8503, 0.5249], ["O", 0.0603, 0.3372, 0.3657], ["O", 0.1492, 0.0527, 0.431], ["Mg", 0.5001, 0.9204, 0.7191], ["Ho", 0.6197, 0.6966, 0.1928], ["Ho", 0.1082, 0.5297, 0.4488], ["Ho", 0.3728, 0.7671, 0.962], ["Ho", 0.6139, 0.4096, 0.1105], ["O", 0.1629, 0.7244, 0.5077], ["O", 0.5986, 0.5947, 0.3632], ["O", 0.681, 0.5838, 0.6214], ["Ho", 0.7631, 0.9705, 0.4425], ["O", 0.0524, 0.2431, 0.6127], ["O", 0.93, 0.4906, 0.5291], ["O", 0.4443, 0.4526, 0.2069], ["Ho", 0.0159, 0.4037, 0.1804], ["Ho", 0.2964, 0.73, 0.6631], ["Ho", 0.8192, 0.6188, 0.0029], ["O", 0.256, 0.9219, 0.9709], ["O", 0.9937, 0.9682, 0.0964], ["O", 0.257, 0.43, 0.5414], ["Ho", 0.8015, 0.8726, 0.7312], ["O", 0.7917, 0.7764, 0.1169], ["O", 0.4151, 0.6787, 0.5096], ["O", 0.9853, 0.584, 0.29], ["O", 0.7561, 0.5287, 0.1855], ["O", 0.9501, 0.4747, 0.0106], ["Ho", 0.8892, 0.6012, 0.6894], ["Ho", 0.1131, 0.5703, 0.9344], ["Mg", 0.3201, 0.0172, 0.4958], ["O", 0.8649, 0.9885, 0.8743], ["O", 0.7313, 0.3746, 0.443], ["O", 0.7957, 0.2423, 0.6535], ["O", 0.3322, 0.9217, 0.647], ["O", 0.6925, 0.0305, 0.1124], ["Ho", 0.2964, 0.759, 0.3603], ["Ho", 0.0145, 0.0745, 0.2842], ["Ho", 0.4223, 0.4879, 0.4095], ["Ho", 0.6684, 0.3898, 0.6514], ["Mg", 0.8502, 0.3547, 0.9172], ["O", 0.8387, 0.7403, 0.5241], ["O", 0.3706, 0.2706, 0.3603], ["O", 0.5092, 0.3657, 0.5427], ["O", 0.7706, 0.4753, 0.8169], ["O", 0.0057, 0.7152, 0.0024], ["O", 0.4531, 0.8041, 0.1479], ["O", 0.4821, 0.0476, 0.8366], ["O", 0.6132, 0.2482, 0.2177], ["O", 0.6393, 0.8915, 0.6215], ["Ho", 0.9861, 0.773, 0.1996], ["Ho", 0.0757, 0.864, 0.8856], ["Ho", 0.8983, 0.2858, 0.4887], ["Mg", 0.3748, 0.3423, 0.6493], ["O", 0.2612, 0.571, 0.3214], ["O", 0.6019, 0.5963, 0.0068], ["O", 0.2096, 0.7253, 0.8359], ["O", 0.89, 0.9928, 0.5949], ["O", 0.7712, 0.7137, 0.8332], ["O", 0.058, 0.5151, 0.7619], ["Ho", 0.6075, 0.7286, 0.5094], ["Ho", 0.5417, 0.9744, 0.2517], ["O", 0.9865, 0.7914, 0.7179], ["Ho", 0.271, 0.966, 0.1565], ["Mg", 0.7706, 0.1839, 0.1722], ["Ho", 0.5759, 0.2458, 0.4017], ["Mg", 0.0977, 0.3469, 0.746], ["O", 0.1093, 0.0525, 0.8235], ["O", 0.1748, 0.8074, 0.2201], ["O", 0.463, 0.2985, 0.0117], ["O", 0.7207, 0.273, 0.0034]]}, "structure_after_r2scan": {"lattice_angstrom": [[10.979, -0.397, 0.166], [-0.397, 11.357, 0.122], [0.166, 0.122, 10.849]], "sites_fractional": [["Ho", 0.1065, 0.2238, 0.9897], ["Ho", 0.5807, 0.1194, 0.9786], ["O", 0.5835, 0.0547, 0.4278], ["Ho", 0.3836, 0.2372, 0.1786], ["O", 0.4356, 0.06, 0.1182], ["O", 0.3106, 0.5919, 0.9945], ["O", 0.4682, 0.75, 0.7911], ["Ho", 0.7867, 0.5291, 0.3896], ["O", 0.3517, 0.9407, 0.3424], ["Ho", 0.3735, 0.4156, 0.9363], ["O", 0.6426, 0.8291, 0.3417], ["O", 0.9344, 0.9087, 0.3426], ["Ho", 0.3041, 0.076, 0.7859], ["Mg", 0.2828, 0.5129, 0.1568], ["O", 0.496, 0.4462, 0.7831], ["O", 0.2583, 0.3033, 0.8215], ["O", 0.3264, 0.164, 0.602], ["O", 0.8381, 0.141, 0.3502], ["O", 0.1657, 0.4044, 0.0684], ["Mg", 0.8294, 0.9376, 0.054], ["Ho", 0.9412, 0.1352, 0.7513], ["O", 0.9511, 0.2235, 0.1289], ["Ho", 0.1947, 0.2413, 0.4693], ["O", 0.1959, 0.1498, 0.1643], ["Ho", 0.6012, 0.6129, 0.8113], ["O", 0.9982, 0.2947, 0.8501], ["Ho", 0.0261, 0.8817, 0.5176], ["O", 0.0523, 0.3423, 0.3667], ["O", 0.1408, 0.051, 0.4303], ["Mg", 0.4966, 0.9105, 0.7074], ["Ho", 0.6103, 0.6982, 0.1905], ["Ho", 0.0986, 0.5268, 0.4511], ["Ho", 0.3659, 0.7769, 0.9624], ["Ho", 0.6228, 0.3963, 0.098], ["O", 0.1527, 0.7293, 0.4913], ["O", 0.5946, 0.5825, 0.3553], ["O", 0.6831, 0.5804, 0.613], ["Ho", 0.7608, 0.9696, 0.443], ["O", 0.0509, 0.2446, 0.6102], ["O", 0.9163, 0.4832, 0.5391], ["O", 0.4292, 0.4305, 0.1488], ["Ho", 0.9799, 0.4112, 0.1807], ["Ho", 0.2608, 0.7234, 0.6631], ["Ho", 0.824, 0.6222, 0.9938], ["O", 0.2661, 0.94, 0.9589], ["O", 0.0139, 0.9562, 0.1034], ["O", 0.2473, 0.4204, 0.5603], ["Ho", 0.8093, 0.8752, 0.7226], ["O", 0.7921, 0.7671, 0.1247], ["O", 0.4064, 0.6731, 0.516], ["O", 0.9788, 0.5848, 0.2983], ["O", 0.7817, 0.4597, 0.2008], ["O", 0.9446, 0.4824, 0.9977], ["Ho", 0.8939, 0.62, 0.6786], ["Ho", 0.1167, 0.579, 0.9285], ["Mg", 0.3127, 0.0158, 0.4976], ["O", 0.8634, 0.9789, 0.8781], ["O", 0.7242, 0.3558, 0.4562], ["O", 0.7927, 0.2455, 0.6835], ["O", 0.319, 0.9168, 0.651], ["O", 0.697, 0.0273, 0.1191], ["Ho", 0.3046, 0.751, 0.3438], ["Ho", 0.0115, 0.0831, 0.2647], ["Ho", 0.4135, 0.4825, 0.4297], ["Ho", 0.6712, 0.3904, 0.6643], ["Mg", 0.8507, 0.3604, 0.8996], ["O", 0.8457, 0.7593, 0.5394], ["O", 0.3739, 0.2884, 0.3676], ["O", 0.5057, 0.367, 0.5571], ["O", 0.7713, 0.4867, 0.8163], ["O", 0.006, 0.7168, 0.0056], ["O", 0.4507, 0.7925, 0.1599], ["O", 0.4946, 0.0374, 0.8234], ["O", 0.5915, 0.2402, 0.2247], ["O", 0.6433, 0.8825, 0.6143], ["Ho", 0.9861, 0.7716, 0.2067], ["Ho", 0.0726, 0.8836, 0.9003], ["Ho", 0.8907, 0.2716, 0.4983], ["Mg", 0.3692, 0.335, 0.6695], ["O", 0.2654, 0.5572, 0.3233], ["O", 0.6176, 0.5874, 0.0163], ["O", 0.206, 0.7452, 0.8509], ["O", 0.8934, 0.0141, 0.5909], ["O", 0.7788, 0.7139, 0.8256], ["O", 0.0931, 0.5513, 0.7297], ["Ho", 0.605, 0.7212, 0.5105], ["Ho", 0.5379, 0.9693, 0.256], ["O", 0.0062, 0.8186, 0.7149], ["Ho", 0.2526, 0.9703, 0.1526], ["Mg", 0.7687, 0.1863, 0.1736], ["Ho", 0.5628, 0.2376, 0.4221], ["Mg", 0.1142, 0.3725, 0.7184], ["O", 0.1111, 0.0783, 0.8448], ["O", 0.1821, 0.7901, 0.2028], ["O", 0.4712, 0.2691, 0.9904], ["O", 0.7266, 0.2667, 0.0015]]}, "run_times": ["r²SCAN and HSE06 on the channel's crystal in our DFT code (8 atoms): 85 s on 16 vCPUs (Intel Xeon).", "melt, quench and vibrations of the glass with PET-MAD, 6 runs (96 atoms): 2,097 to 2,269 s each on 4 vCPUs (AMD EPYC).", "r²SCAN relaxation of the glass in our DFT code, 6 runs (96 atoms): 159 to 486 s each on 16 vCPUs (AMD EPYC, Intel Xeon).", "levels of the glass in our DFT code, once with HSE06 and twice with dielectric-dependent PBE0, 6 runs (96 atoms): 196 to 434 s each on 16 vCPUs (AMD EPYC, Intel Xeon).", "melt and quench of the insulator on the channel with PET-MAD, 10 runs (232 atoms): 921 to 1,256 s each on 16 vCPUs (AMD EPYC).", "r²SCAN relaxation of the stack in our DFT code, 10 runs (232 atoms): 219 to 548 s each on 16 vCPUs (AMD EPYC, Intel Xeon)."]}